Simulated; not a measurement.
{"formula": "HfZr2CoCu2Al3", "space_group": "Amm2", "property": "electric field gradients and quadrupole couplings", "method": {"name": "r²SCAN", "program": "dft", "known_error": "In our tests on 74 crystals, 83 quadrupole couplings of various elements lay typically 10% from the measured ones, and within 25% four times in five, though small ones can be far off."}, "notes": ["The gradients are for atoms at rest. Vzz is the tensor's principal value of largest size. A coupling is the size of eQVzz/h, for the isotope's tabulated quadrupole moment Q (Stone, IAEA, INDC(NDS)-0833, 2021). A site's number counts its element's sites in the structure's order.", "Spin–orbit coupling is left out, which can move the gradients at and beside Hf. In our tests it moved some heavy elements' by next to nothing, and Bi's in Bi₂Se₃ by over half.", "The remaining notes are on the crystal's structure and ground state.", "r²SCAN puts the magnetic metals Cr, Fe and Co too low in energy beside many of their compounds, so one that has been made can seem unstable, most of all where that element is among its competing phases."], "caution": "Some of these results are doubtful; see the notes after them.", "structure": {"cell": {"a": 4.023, "b": 11.11, "c": 6.475}, "sites": [["Hf", "2a", 0, 0, 0], ["Zr", "4d", 0, 0.2028, 0.3921], ["Co", "2a", 0, 0, 0.6004], ["Cu", "4e", 0.5, 0.1647, 0.0946], ["Al", "2b", 0.5, 0, 0.355], ["Al", "4e", 0.5, 0.1209, 0.7162]], "relaxed_in": "r²SCAN", "starting_structure": "a calculated one from the Open Quantum Materials Database"}, "values": {"sites": {"Hf": {"Vzz_1e21_V_per_m2": -12.5, "asymmetry": 0.15, "isotope": "177Hf", "quadrupole_coupling_size_MHz": 1022, "highest_NQR_line_MHz": 218}, "Zr": {"Vzz_1e21_V_per_m2": -4.99, "asymmetry": 0.43, "isotope": "91Zr", "quadrupole_coupling_size_MHz": 21.2, "highest_NQR_line_MHz": 6.16}, "Co": {"Vzz_1e21_V_per_m2": -2.55, "asymmetry": 0.11, "isotope": "59Co", "quadrupole_coupling_size_MHz": 25.9, "highest_NQR_line_MHz": 5.55}, "Cu": {"Vzz_1e21_V_per_m2": -3.75, "asymmetry": 0.26, "Vzz_axis": "along a", "isotope": "63Cu", "quadrupole_coupling_size_MHz": 20.0, "highest_NQR_line_MHz": 10.1}, "Al1": {"Vzz_1e21_V_per_m2": -0.82, "asymmetry": 0.58, "isotope": "27Al", "quadrupole_coupling_size_MHz": 2.9, "highest_NQR_line_MHz": 0.823}, "Al2": {"Vzz_1e21_V_per_m2": -1.06, "asymmetry": 0.18, "isotope": "27Al", "quadrupole_coupling_size_MHz": 3.77, "highest_NQR_line_MHz": 1.12}}}, "ground_state": {"method": "r²SCAN", "program": "dft", "energy_above_hull_meV_per_atom": 4, "magnetic_order": "none"}, "notes_on_the_results": {"notes": ["By Löwdin's projections, Cu's d orbitals hold 9.62 electrons, and dxy + dx²−y² − (dxz + dyz)/2 − dz² is 0.00, with z along the axis of Vzz. These counts move charge from anions to cations, so they compare only between sites with like neighbours, and to about 0.03 electron. A positive imbalance makes Vzz more positive, but uneven p orbitals, which aren't counted, often outweigh it.", "At Hf, Zr, Co, Al1 and Al2, a coarser mesh of k-points may change the gradient by up to a quarter, or by 0.04 × 10²¹ V/m² where it is small."]}, "run_times": {"this_property": ["r²SCAN single point with electric field gradients, 2 runs (9 atoms): 28 s (1,296 k-points) and 42 s (2,700 k-points) on 16 vCPUs (AMD EPYC).", "r²SCAN single point (9 atoms, 576 k-points): 52 s on 4 vCPUs (AMD EPYC).", "Together these used 22 vCPU-minutes."]}}